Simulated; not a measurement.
{"formula": "Na3LiPa2Te6", "space_group": "C2/m", "property": "band gap", "method": {"name": "HSE06, without phonons or spin–orbit coupling", "program": "dft", "known_error": "We have no test on such magnets, and in our tests on four magnetic dioxides of actinides HSE06 missed the measured gap by 0.3 eV on average."}, "notes": ["Spin–orbit coupling, which is left out, splits the 5f bands of protactinium, and may change this gap markedly.", "HSE06 with spin–orbit coupling isn't set up here for magnets.", "Coordinates of k are in the reciprocal axes of the conventional cell.", "The remaining notes are on the crystal's structure and ground state.", "Few compounds of Pa have been made, so a missing competing phase is likelier than usual.", "A partly filled 5f shell has several states in r²SCAN, and a calculation can end in one that is up to 0.1 eV per atom above the lowest, with another gap and another ranking of the magnetic orders.", "Spin–orbit coupling, which is left out, splits the 5f bands of protactinium, and may change the band gap markedly.", "r²SCAN+rVV10 can choose the wrong magnetic order, or give one to a crystal that really has none."], "caution": "The crystal's structure or ground state is in some doubt; see the notes after the results.", "values": {"band_gap_eV": 2.25, "gap_type": "direct", "valence_top_at": "zone-boundary point k = (0, 1, 0)", "conduction_bottom_at": "zone-boundary point k = (0, 1, 0)", "least_direct_gap_eV": 2.25, "band_gap_with_spin_orbit_eV": null}, "structure": {"cell": {"a": 7.703, "b": 13.336, "c": 7.792, "beta": 109.26}, "sites": [["Na", "2a", 0, 0, 0], ["Na", "4g", 0, 0.3338, 0], ["Li", "2d", 0, 0.5, 0.5], ["Pa", "4h", 0, 0.1668, 0.5], ["Te", "4i", 0.242, 0, 0.7367], ["Te", "8j", 0.2466, 0.3319, 0.7351]], "relaxed_in": "r²SCAN+rVV10", "starting_structure": "a calculated one from the Alexandria database"}, "ground_state": {"method": "r²SCAN+rVV10", "program": "dft", "energy_above_hull_meV_per_atom": 4, "band_gap_eV": 0.87, "magnetic_order": "antiferromagnetic"}, "notes_on_the_results": {"notes": ["The remaining notes are on the crystal's structure and ground state.", "The ground state's moments on protactinium are the spins alone, without the orbital moments that spin–orbit coupling brings. The real moments on protactinium, and their order, may be quite different, or they may vanish."]}, "run_times": {"this_property": ["HSE06 single point with band energies, 2 runs (12 atoms, 3×3×3 k-mesh, bands at 7 k-points, spin-polarised): 4.4 to 6.9 min each on 16 vCPUs.", "PBEsol+U single point, 2 runs (12 atoms, 8 k-points, spin-polarised): 23 s to 2.8 min each on 4 vCPUs (Intel Xeon).", "PBEsol+U search for the lowest filling of the orbitals (12 atoms, 8 k-points, spin-polarised, light settings): 4.4 min on 4 vCPUs (Intel Xeon).", "Together these used 3.5 vCPU-hours."]}}